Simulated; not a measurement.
{"formula": "Ca2Ni4RhAs3", "space_group": "P-4m2", "property": "Bader charges", "method": {"name": "r²SCAN, with Bader's analysis of the density", "program": "our DFT code", "known_error": "In our tests on over 100 crystals, our DFT code's and VASP's mean charges of an element differed by 0.01 e in the median, and by about 0.3 e at most, in perchlorates, where our DFT code's match a calculation with all the electrons."}, "notes": ["Sites are numbered by element in the order of the structure's list, and are given only where an element's atoms differ by 0.05 e or more.", "A Bader charge is not an oxidation state: in a salt it's usually smaller, and in an alloy it also counts how the atoms share the space.", "Our own script averages the atoms' charges, and gives any maximum of the density on a bond between two like atoms of a non-metal or metalloid to those atoms.", "Electrons between the atoms, as in an electride, count as an atom's unless the density has a maximum there."], "caution": "The crystal's structure or ground state is in some doubt; see the notes after the results.", "values": {"mean_charges_e": {"Ca": 1.4, "Ni": -0.1, "Rh": -0.48, "As": -0.64}, "charges_of_unlike_sites_e": {"Ni1": -0.04, "Ni2": -0.03, "Ni3": -0.17, "As1": -0.47, "As2": -0.72}, "mean_basin_volumes_Å3": {"Ca": 12.7, "Ni": 13.7, "Rh": 18.8, "As": 20.1}}, "structure": {"cell": {"a": 4.032, "c": 9.796}, "sites": [["Ca", "2g", 0, 0.5, 0.2484], ["Ni", "1a", 0, 0, 0], ["Ni", "1b", 0.5, 0.5, 0], ["Ni", "2g", 0, 0.5, 0.634], ["Rh", "1c", 0.5, 0.5, 0.5], ["As", "1d", 0, 0, 0.5], ["As", "2g", 0, 0.5, 0.8707]], "relaxed_in": "r²SCAN", "starting_structure": "a calculated one from the Alexandria database"}, "ground_state": {"method": "r²SCAN", "program": "our DFT code", "energy_above_hull_meV_per_atom": 88, "magnetic_order": "antiferromagnetic", "kind_of_order_is_decided_in_this_method": false}, "notes_on_the_results": {"notes": ["The remaining notes are on the crystal's structure and ground state.", "The magnetic order is undecided, since the lowest states are too close to rank with confidence. DFT often gives a metal weak moments that the real one lacks, so this one's may not be real.", "The ground state leaves out spin–orbit coupling, which is strong on Rh, and can change or remove the moments, and with them the order and any gap."]}, "run_times": {"this_property": ["Our DFT code, r²SCAN single point with Bader charges (20 atoms, 288 k-points, spin-polarised): 71 s on 16 vCPUs (AMD EPYC)."]}}